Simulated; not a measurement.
{"formula": "C9H4FeN2O4", "space_group": "P2_1/c", "property": "Bader charges", "method": {"name": "r²SCAN+rVV10, with Bader's analysis of the density", "program": "our DFT code", "known_error": "In our tests on over 100 crystals, our DFT code's and VASP's mean charges of an element differed by 0.01 e in the median, and by about 0.3 e at most, in perchlorates, where our DFT code's match a calculation with all the electrons."}, "notes": ["Sites are numbered by element in the order of the structure's list, and are given only where an element's atoms differ by 0.05 e or more.", "A Bader charge is not an oxidation state: in a salt it's usually smaller, and in an alloy it also counts how the atoms share the space.", "Our own script averages the atoms' charges, and gives any maximum of the density on a bond between two like atoms of a non-metal or metalloid to those atoms.", "The remaining notes are on the crystal's structure and ground state.", "Without a U, the gap in r²SCAN+rVV10 of a compound with moments on an open d shell can be several times too narrow.", "r²SCAN+rVV10 can choose the wrong magnetic order, or give one to a crystal that really has none."], "values": {"mean_charges_e": {"Fe": 1.48, "C": 0.59, "O": -1.27, "N": -1.34, "H": 0.24}, "charges_of_unlike_sites_e": {"C1": 1.11, "C2": 1.7, "C3": 1.69, "C4": -0.03, "C5": 0.43, "C6": -0.01, "C7": 0.42, "C8": 0.02, "C9": 0.01, "O1": -1.3, "O2": -1.28, "O3": -1.24, "O4": -1.26, "H1": 0.2, "H2": 0.54, "H3": 0.09, "H4": 0.13}, "mean_basin_volumes_Å3": {"Fe": 11.3, "C": 8.4, "O": 15.1, "N": 14.2, "H": 4.4}}, "structure": {"cell": {"a": 9.969, "b": 5.958, "c": 15.382, "beta": 121.98}, "sites": [["Fe", "4e", 0.0743, 0.2196, 0.3287], ["C", "4e", 0.1359, 0.5979, 0.4716], ["C", "4e", 0.1861, 0.0605, 0.7029], ["C", "4e", 0.2514, 0.6292, 0.8068], ["C", "4e", 0.3486, 0.0054, 0.79], ["C", "4e", 0.354, 0.0898, 0.0413], ["C", "4e", 0.378, 0.6984, 0.3444], ["C", "4e", 0.3839, 0.61, 0.5979], ["C", "4e", 0.4684, 0.1605, 0.8169], ["C", "4e", 0.4732, 0.2472, 0.0711], ["O", "4e", 0.0729, 0.0651, 0.7228], ["O", "4e", 0.1414, 0.6308, 0.713], ["O", "4e", 0.1618, 0.1034, 0.6175], ["O", "4e", 0.261, 0.0138, 0.3706], ["N", "4e", 0.1965, 0.0915, 0.9618], ["N", "4e", 0.2429, 0.7237, 0.5507], ["H", "4e", 0.0145, 0.6501, 0.4228], ["H", "4e", 0.2194, 0.6257, 0.0726], ["H", "4e", 0.4458, 0.1848, 0.2741], ["H", "4e", 0.45, 0.0951, 0.5309]], "relaxed_in": "r²SCAN+rVV10", "starting_structure": "a measured one from the Crystallography Open Database"}, "ground_state": {"method": "r²SCAN+rVV10", "program": "our DFT code", "energy_above_hull_meV_per_atom": 190, "magnetic_order": "antiferromagnetic"}, "run_times": {"this_property": ["Our DFT code, r²SCAN+rVV10 single point with Bader charges (80 atoms, 60 k-points, spin-polarised): 6.1 min on 16 vCPUs (AMD EPYC)."]}}